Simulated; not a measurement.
{"formula": "C16H16N2O2", "space_group": "P-1", "property": "relaxed structure and formation energy", "method": {"name": "r²SCAN+rVV10", "program": "dft", "known_error": "On molecular and organic crystals with hydrogen in our tests, none with a Hubbard U, it put 14 formation energies 0.1 eV per atom below their measured enthalpies, and made volumes 5% too small, on average. Its competing phases and elements may have used any of our builds. Put on one zero, their energies agreed within 0.13 meV per atom in nine of ten, but about one magnetic run in fifty ended in another state."}, "notes": ["The hull is built from a list of measured and predicted phases of these elements, in the same method. Most of those were relaxed by a learned potential and then loosely by DFT, which in a few left the potential's cell as it was.", "The formation energy leaves out zero-point energy, which matters with so much hydrogen.", "The cohesive energy is relative to free atoms, and not to free molecules.", "An organic compound can lie far above the hull and still keep, since its bonds change only over high barriers.", "The groups are judged by their atoms' distances, and leave out bonds to metals.", "A label such as C1 counts that element's sites, in the structure's order.", "The formation energy is relative to graphite, H₂ molecules, O₂ molecules and N₂ molecules.", "Our list of phases has no other structure of this formula, so none was compared.", "In a crystal of molecules, the gap in r²SCAN+rVV10 was typically 35 to 45% narrower than by G₀W₀ in our tests."], "structure": {"cell": {"a": 8.327, "b": 9.046, "c": 10.448, "alpha": 111, "beta": 95.53, "gamma": 110.63}, "sites": [["C", "2i", 0.0309, 0.4212, 0.2718], ["C", "2i", 0.0438, 0.7603, 0.7908], ["C", "2i", 0.0618, 0.4933, 0.6525], ["C", "2i", 0.0866, 0.9527, 0.3593], ["C", "2i", 0.2101, 0.2357, 0.1245], ["C", "2i", 0.2087, 0.8846, 0.2995], ["C", "2i", 0.2126, 0.8535, 0.1583], ["C", "2i", 0.2124, 0.8548, 0.7798], ["C", "2i", 0.2294, 0.5851, 0.6398], ["C", "2i", 0.3047, 0.7683, 0.7063], ["C", "2i", 0.3217, 0.8447, 0.3763], ["C", "2i", 0.3155, 0.4873, 0.556], ["C", "2i", 0.326, 0.7867, 0.0968], ["C", "2i", 0.3448, 0.3649, 0.8186], ["C", "2i", 0.4364, 0.778, 0.3164], ["C", "2i", 0.4396, 0.7498, 0.176], ["H", "2i", 0.0022, 0.352, 0.5993], ["H", "2i", 0.0102, 0.989, 0.2946], ["H", "2i", 0.1607, 0.4961, 0.2648], ["H", "2i", 0.1249, 0.8826, 0.097], ["H", "2i", 0.2076, 0.3219, 0.0736], ["H", "2i", 0.2484, 0.1368, 0.0584], ["H", "2i", 0.2428, 0.3452, 0.5035], ["H", "2i", 0.2676, 0.9958, 0.8293], ["H", "2i", 0.3042, 0.3105, 0.2291], ["H", "2i", 0.2601, 0.2582, 0.7173], ["H", "2i", 0.2635, 0.4046, 0.8873], ["H", "2i", 0.3187, 0.8666, 0.4848], ["H", "2i", 0.3298, 0.7632, -0.012], ["H", "2i", 0.4352, 0.8409, 0.698], ["H", "2i", 0.4292, 0.4759, 0.8013], ["H", "2i", 0.522, 0.7496, 0.3798], ["O", "2i", 0.037, 0.1438, 0.1356], ["O", "2i", 0.4505, 0.3106, 0.8914], ["N", "2i", 0.0633, 0.9681, 0.4832], ["N", "2i", 0.4724, 0.5601, 0.542]], "relaxed_in": "r²SCAN+rVV10", "before_relaxation": {"source": "a measured one from the Crystallography Open Database", "space_group": "P-1", "cell": {"a": 8.539, "b": 9.23, "c": 10.702, "alpha": 109.98, "beta": 93.92, "gamma": 111.08}, "sites": [["C", "2i", 0.0196, 0.4214, 0.2727], ["C", "2i", 0.0525, 0.7503, 0.7896], ["C", "2i", 0.0696, 0.4958, 0.6511], ["C", "2i", 0.0888, 0.9577, 0.365], ["C", "2i", 0.194, 0.2416, 0.1199], ["C", "2i", 0.2095, 0.891, 0.3045], ["C", "2i", 0.2159, 0.8619, 0.169], ["C", "2i", 0.2167, 0.8408, 0.7776], ["C", "2i", 0.2328, 0.5844, 0.6393], ["C", "2i", 0.3053, 0.7594, 0.7033], ["C", "2i", 0.3163, 0.8509, 0.3757], ["C", "2i", 0.3208, 0.4919, 0.5555], ["C", "2i", 0.3253, 0.7952, 0.1089], ["C", "2i", 0.3574, 0.3558, 0.8178], ["C", "2i", 0.4271, 0.7857, 0.3176], ["C", "2i", 0.4331, 0.7578, 0.1834], ["H", "2i", 0.0189, 0.3788, 0.6071], ["H", "2i", 0.0292, 0.9949, 0.316], ["H", "2i", 0.1286, 0.4828, 0.264], ["H", "2i", 0.1451, 0.8879, 0.1183], ["H", "2i", 0.1931, 0.3227, 0.083], ["H", "2i", 0.2309, 0.1624, 0.0596], ["H", "2i", 0.2613, 0.3757, 0.5088], ["H", "2i", 0.2664, 0.958, 0.8208], ["H", "2i", 0.2717, 0.2988, 0.2074], ["H", "2i", 0.2815, 0.2612, 0.7378], ["H", "2i", 0.2909, 0.3978, 0.8776], ["H", "2i", 0.3132, 0.8686, 0.4662], ["H", "2i", 0.327, 0.7752, 0.0178], ["H", "2i", 0.4147, 0.8211, 0.6954], ["H", "2i", 0.4287, 0.4433, 0.792], ["H", "2i", 0.498, 0.7604, 0.3687], ["O", "2i", 0.0245, 0.1537, 0.1343], ["O", "2i", 0.4626, 0.304, 0.8857], ["N", "2i", 0.0624, 0.9669, 0.4831], ["N", "2i", 0.4728, 0.5599, 0.5424]]}}, "values": {"formation_energy_eV_per_atom": -0.073, "energy_above_hull_meV_per_atom": 243, "cohesive_energy_eV_per_atom": 4.96, "band_gap_eV": 2.35, "gap_is_direct": true, "least_direct_gap_eV": 2.35, "density_g_per_cm3": 1.34, "volume_Å3_per_atom": 9.23, "magnetic_order": "none", "covalent_groups_of_non_metals_per_formula_unit": {"C16H16N2O2": 1}, "dimensions_of_bonding": 0, "is_polar": false, "nearest_neighbours_Å": {"C–H": 1.08, "C–N": 1.29, "C–O": 1.35, "C–C": 1.38}, "neighbours": {"C1, C3, C7, C8, C10, C11, C13 and C15": "1 H at 1.08 to 1.09 Å and 2 C at 1.38 to 1.41 Å (C–C–C 119 to 121°)", "C2 and C16": "1 O at 1.35 Å and 2 C at 1.39 to 1.40 Å", "C4 and C12": "1 H at 1.09 to 1.10 Å, 1 N at 1.29 Å and 1 C at 1.44 to 1.45 Å (N–C–C 123°)", "C5 and C14": "3 H at 1.09 Å and 1 O at 1.43 Å", "C6 and C9": "3 C at 1.40 to 1.45 Å", "H1, H2, H3, H4, H5, H6, H7, H8, H9, H10, H11, H12, H13, H14, H15 and H16": "1 C at 1.08 to 1.10 Å", "O1 and O2": "2 C at 1.35 to 1.43 Å (117° apart)", "N1 and N2": "1 C at 1.29 Å and 1 N at 1.38 to 1.39 Å (C–N–N 112°)"}, "lowest_mixture_of_other_formulas": [{"formula": "C", "share_of_atoms": 0.403}, {"formula": "NH3·H2O", "space_group": "Pbca", "share_of_atoms": 0.389, "formation_energy_eV_per_atom": -0.675}, {"formula": "CH4", "space_group": "I-43m", "share_of_atoms": 0.208, "formation_energy_eV_per_atom": -0.258, "structure_is_from": "the Materials Project"}], "energy_above_that_mixture_meV_per_atom": 243}, "measured": ["Measured at 298 K: a = 8.539 Å, b = 9.230 Å, c = 10.702 Å, α = 109.98°, β = 93.92° and γ = 111.08° (Jin et al., Zeitschrift für Kristallographie - New Crystal Structures 222, 391, 2007; COD 8102191). The relaxed volume is 7.9% smaller. In the measured cell, the relaxed fractional coordinates put every atom but H within 0.18 Å of its measured place, and every H within 0.33 Å. A measured place of H is often rough, above all where it was found with X-rays, which hardly see H and put it too near the atom that it is bonded to."], "notes_on_the_results": {"notes": ["DFT reaches this structure both by itself and after a learned potential has taken the relaxation's first steps. No distortion of lower symmetry was looked for, except any that an order of spins or orbitals brings, so the crystal may be unstable against one.", "Its volume ends 8% smaller than in the measured structure from which it began. The calculation leaves out thermal and zero-point expansion.", "The strongest bonds, judged by their lengths, form separate C₁₆H₁₆O₂N₂ groups, and the shortest contact between those is H–H at 2.33 Å. Between atoms other than H it is O–O at 2.90 Å.", "No moments survive from a start with parallel spins.", "The band gap is direct, at the zone-boundary point k = (0.5, −0.5, 0.5). The valence bands are as high at the zone-boundary point k = (0.5, 0, 0), to within 0.01 eV. The conduction bands are as low at the zone-boundary point k = (0.5, −0.5, 0), to within 0.01 eV. Here k is in the reciprocal axes of the conventional cell."]}, "run_times": {"relaxation_and_ground_state": ["The learned potential PET-MAD, first guess at the structure, which DFT may not use (72 atoms): 55 s on 4 vCPUs (AMD EPYC).", "r²SCAN+rVV10 single point, 2 runs (72 atoms, 18 k-points, spin-polarised): 22 to 27 s each on 16 vCPUs (Intel Xeon).", "r²SCAN+rVV10 relaxation, 4 runs (72 atoms): from 16 s (18 k-points, 2 steps) to 65 s (18 k-points, 13 steps) on 16 vCPUs (Intel Xeon), summing to 2.6 min.", "r²SCAN+rVV10 single point with band energies, 3 runs (72 atoms, 18 k-points): from 31 s (bands at 66 k-points) to 54 s (bands at 98 k-points) on 16 vCPUs (Intel Xeon), summing to 2.1 min.", "Together these used 92 vCPU-minutes."]}}